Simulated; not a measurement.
{"formula": "BaAg2Te2", "space_group": "Pnma", "property": "surface energy and band edges", "of": {"face": "(1 0 0)", "termination": "Ba, with Te at 0.75 Å beneath it as cut"}, "method": {"name": "r²SCAN+rVV10 on a slab, with HSE06 for the band edges that are marked so", "program": "our DFT code", "known_error": "In our tests on ten faces, ionisation energies were on average 0.4 eV off in HSE06 and 0.8 in r²SCAN, and up to 1.1 and 1.7 too low (MgO), and seven faces' affinities 0.3 and 0.4 eV off on average, and up to 0.9 and 1.2; the surface energy is untested."}, "notes": ["The cut isn't flat, but goes round some atoms.", "The cut breaks 11.0 Ba–Te (3.46 to 3.71 Å) and 3.7 Ag–Te (2.83 Å) bonds per nm², for the two new faces together.", "The slab is bare and stoichiometric. A learned potential (PET-OMat) chose its cut and starting positions, from which r²SCAN+rVV10 relaxed it, with its middle held. A reconstruction may have been missed.", "The remaining notes are on the crystal's structure and ground state.", "r²SCAN+rVV10 puts Cu's and Ag's filled d levels too high, so such a compound's gap is typically 0.6 to 1.1 eV too narrow, and can close.", "With spin–orbit coupling a gap in r²SCAN+rVV10 is usually too narrow, so it needn't be nearer the real one than the gap without."], "caution": "Some of these results are doubtful; see the notes after them.", "values": {"surface_energy_J_per_m2": 0.66, "ionisation_energy_eV": 3.69, "electron_affinity_eV": 2.59, "ionisation_energy_hse06_eV": 3.9, "electron_affinity_hse06_eV": 2.43, "gap_at_face_eV": 1.1, "tensile_surface_stress_averaged_over_directions_N_per_m": -0.8, "outer_atoms_move_out_from_slab_middle_A": {"Ba": -1.06}}, "structure": {"cell": {"a": 10.908, "b": 4.602, "c": 11.824}, "sites": [["Ag", "4c", 0.0566, 0.25, 0.0816], ["Ag", "4c", 0.0574, 0.25, 0.5475], ["Ba", "4c", 0.2543, 0.25, 0.8066], ["Te", "4c", 0.3149, 0.25, 0.5196], ["Te", "4c", 0.4794, 0.25, 0.1886]], "relaxed_in": "r²SCAN+rVV10", "starting_structure": "a calculated one from the Materials Project", "slab": {"atoms": 40, "thickness_A": 21.8, "surface_cell": {"a": 4.6, "b": 11.82, "gamma": 90.0}}}, "ground_state": {"method": "r²SCAN+rVV10", "program": "our DFT code", "energy_above_hull_meV_per_atom": 0, "magnetic_order": "none"}, "notes_on_the_results": {"notes": ["Relaxing moves Ba atoms by up to 1.1 Å, so the values are of a face that has rearranged, and may no longer end as it was cut.", "The values leave out spin–orbit coupling, which takes the crystal's gap from 1.10 to 0.98 eV, and can move both band edges.", "The remaining notes are on the crystal's structure and ground state.", "An estimate puts this formula's other structure higher. It rests on a stored DFT result in VASP's r²SCAN+rVV10, shifted by a fit to the scale of our DFT code's r²SCAN+rVV10. Only the shift depends on a structure that a learned potential relaxed.", "The ground state's band edges weren't searched for again with spin–orbit coupling, so its gap with that may be too wide."]}, "run_times": {"this_property": ["The learned potential PET-OMat, first guess at the structure, which DFT may not use (20 atoms): 9 s on 4 vCPUs (Intel Xeon).", "The learned potential PET-OMat, screening and relaxations of candidate slabs, 3 runs (at most 128 atoms): from 51 s (1 face) to 12 min (14 faces) on 16 vCPUs (AMD EPYC), summing to 14 min.", "Our DFT code, r²SCAN+rVV10 relaxation in a fixed cell, 10 runs (cell with vacuum): from 21 s (20 atoms, 8 k-points, 5 steps) to 2.8 min (100 atoms, 4 k-points, 7 steps) on 16 vCPUs, summing to 9.8 min.", "Our DFT code, r²SCAN+rVV10 single point (60 atoms, 4 k-points, cell with vacuum): 7 s on one H100 GPU.", "Our DFT code, r²SCAN+rVV10 single point, 8 runs (20 atoms): from 15 s (6 k-points, cell with vacuum) to 55 s (28 k-points) on 4 vCPUs, summing to 4.0 min.", "Our DFT code, r²SCAN+rVV10 single point, 10 runs: from 7 s (20 atoms, 63 k-points) to 75 s (100 atoms, 4 k-points, cell with vacuum) on 16 vCPUs, summing to 5.7 min.", "Our DFT code, r²SCAN+rVV10 single point with band energies, 5 runs (cell with vacuum): from 44 s (40 atoms, 21 k-points, bands at 18 k-points) to 5.3 min (100 atoms, 4 k-points, bands at 12 k-points) on 16 vCPUs, summing to 12 min.", "Our DFT code, r²SCAN+rVV10 single point with band energies, 2 runs (20 atoms, bands at 1 k-point): 17 s (12 k-points) and 23 s (32 k-points) on 4 vCPUs (AMD EPYC).", "Our DFT code, HSE06 single point (20 atoms, 32 k-points): 24 s on 32 vCPUs (AMD EPYC).", "Our DFT code, HSE06 single point, 5 runs (cell with vacuum): from 48 s (20 atoms, 6 k-points) to 3.3 min (60 atoms, 2 k-points) on 16 vCPUs, summing to 9.0 min.", "Together these used 14 vCPU-hours and 7 s of an H100.", "These runs were for 5 cuts of its faces together."]}}